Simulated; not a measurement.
{"formula": "Rb3UF7", "space_group": "Cm", "property": "band gap", "method": {"name": "HSE06, without phonons or spin–orbit coupling", "program": "dft", "known_error": "We have no test on such magnets, and in our tests on four magnetic dioxides of actinides HSE06 missed the measured gap by 0.3 eV on average."}, "notes": ["Spin–orbit coupling, which is left out, splits a partly filled f shell, and may change this gap markedly.", "Coordinates of k are in the reciprocal axes of the conventional cell.", "The remaining notes are on the crystal's structure and ground state.", "The ground state's moments on uranium are the spins alone, without the orbital moments that spin–orbit coupling brings. The real moments on uranium, and their order, may be quite different, or they may vanish.", "An order of f orbitals can distort a crystal far more here than it really does.", "r²SCAN+U can choose the wrong magnetic order, or give one to a crystal that really has none."], "caution": "The crystal's structure or ground state is in some doubt; see the notes after the results.", "values": {"band_gap_eV": 3.59, "gap_type": "direct", "valence_top_at": "zone-boundary point k = (0, 1, 0)", "conduction_bottom_at": "zone-boundary point k = (0, 1, 0)", "least_direct_gap_eV": 3.59, "band_gap_with_spin_orbit_eV": null, "sizes_of_the_largest_moments_within_atomic_spheres_μB": {"U": 1.68}}, "structure": {"cell": {"a": 9.023, "b": 8.674, "c": 7.35, "beta": 124.29}, "sites": [["Rb", "2a", 0, 0, 0], ["Rb", "4b", 0.0048, 0.2638, 0.5189], ["U", "2a", 0.4602, 0, -0.0141], ["F", "2a", 0.1499, 0, 0.7599], ["F", "2a", 0.3653, 0, 0.2087], ["F", "2a", 0.6322, 0, 0.8559], ["F", "4b", 0.1349, 0.3193, 0.2315], ["F", "4b", 0.3736, 0.2174, 0.7832]], "relaxed_in": "r²SCAN+U (U = 1 eV on uranium)", "starting_structure": "a calculated one from the Alexandria database"}, "ground_state": {"method": "r²SCAN+U", "program": "dft", "energy_above_hull_meV_per_atom": 16, "band_gap_eV": 2.05, "band_gap_with_spin_orbit_eV": 1.85, "magnetic_order": "ferromagnetic", "kind_of_order_is_decided_in_this_method": false}, "notes_on_the_results": {"notes": ["Both edges belong to the majority spin.", "The valence bands are as high at the zone-boundary point k = (1, 0, −0.5), to within 0.01 eV.", "The conduction bands are as low at the zone-boundary point k = (0.5, 0.5, 0), to within 0.01 eV.", "HSE06 with spin–orbit coupling isn't set up here for magnets. The change that the coupling makes in r²SCAN+U would leave a gap of 3.39 eV, but what it does to this partly filled shell there needn't hold in HSE06.", "The remaining notes are on the crystal's structure and ground state.", "The magnetic order is undecided, since the lowest states are too close to rank with confidence.", "An order of the f orbitals strains the crystal by up to 1.2% and shifts atoms by up to 0.09 Å, which is averaged out in the structure that is given."]}, "run_times": {"this_property": ["HSE06 single point with band energies, 2 runs (11 atoms, 36 k-points, bands at 7 k-points, spin-polarised): 3.8 to 15 min each on 16 vCPUs.", "PBEsol+U single point, 2 runs (11 atoms, 12 k-points, spin-polarised): 16 to 39 s each on 4 vCPUs (Intel Xeon).", "PBEsol+U search for the lowest filling of the orbitals (11 atoms, 12 k-points, spin-polarised, light settings): 46 s on 4 vCPUs (Intel Xeon).", "Together these used 5.0 vCPU-hours."]}}